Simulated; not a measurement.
{"formula": "Au2GaGe", "space_group": "R3m", "property": "relaxed structure and formation energy", "method": {"name": "r²SCAN", "program": "dft", "known_error": "On alloys and other crystals with few anions or none in our tests, it missed measured formation enthalpies by 0.05 eV per atom and volumes by 1.5% on average. Its competing phases and elements may have used any of our builds. Put on one zero, their energies agreed within 0.13 meV per atom in nine of ten, but about one magnetic run in fifty ended in another state."}, "notes": ["A learned potential took the relaxation's first steps, and DFT finished it. No distortion of lower symmetry was looked for, except any that an order of spins or orbitals brings, so the crystal may be unstable against one.", "The values with spin–orbit coupling rest on a further run, with no atom moved. All the others leave it out.", "The hull is built from a list of measured and predicted phases of these elements, in the same method. Most of those were relaxed by a learned potential and then loosely by DFT, which in a few left the potential's cell as it was.", "In our tests the cohesive energies of 22 transition metals missed by 0.4 eV per atom on average, and a compound carries its elements' errors in proportion.", "The states at the Fermi level are averaged over about 0.1 eV.", "A label such as Au1 counts that element's sites, in the structure's order.", "The formation energy is relative to fcc Au, α-Ga and diamond Ge.", "Our list of phases has no other structure of this formula, so none was compared."], "structure": {"cell": {"a": 3.791, "c": 18.573}, "sites": [["Au", "3a", 0, 0, 0], ["Au", "3a", 0, 0, 0.162], ["Ga", "3a", 0, 0, 0.4137], ["Ge", "3a", 0, 0, 0.583]], "relaxed_in": "r²SCAN", "before_relaxation": {"source": "a calculated one from the Alexandria database", "space_group": "R3m", "cell": {"a": 3.779, "c": 19.448}, "sites": [["Au", "3a", 0, 0, 0], ["Au", "3a", 0, 0, 0.1626], ["Ga", "3a", 0, 0, 0.4137], ["Ge", "3a", 0, 0, 0.5832]]}}, "values": {"formation_energy_eV_per_atom": 0.03, "energy_above_hull_meV_per_atom": 147, "cohesive_energy_eV_per_atom": 3.36, "band_gap_eV": 0.0, "states_at_fermi_level_per_eV_per_atom": 0.38, "unenhanced_sommerfeld_coefficient_mJ_per_K2_per_mol_of_atoms": 0.9, "density_g_per_cm3": 11.55, "volume_Å3_per_atom": 19.27, "magnetic_order": "none", "formation_energy_with_spin_orbit_eV_per_atom": 0.025, "band_gap_with_spin_orbit_eV": 0.0, "states_at_fermi_level_with_spin_orbit_per_eV_per_atom": 0.38, "dimensions_of_bonding": 3, "is_polar": true, "nearest_neighbours_Å": {"Au–Ga": 2.65, "Au–Ge": 2.68}, "neighbours": {"Au1": "3 Ga at 2.65 Å, 3 Ge at 2.68 Å and 1 Au at 3.01 Å", "Au2": "3 Ga at 2.66 Å, 3 Ge at 2.73 Å and 1 Au at 3.01 Å", "Ga": "6 Au (3 at 2.65 and 3 at 2.66 Å) [distorted trigonal prism]", "Ge": "6 Au (3 at 2.68 and 3 at 2.73 Å) [octahedron]"}, "shortest_distances_of_other_pairs_Å": {"Ga–Ge": 3.15, "Ga–Ga": 3.79, "Ge–Ge": 3.79}, "lowest_mixture_of_other_formulas": [{"formula": "Au3Ga2", "space_group": "Pnma", "share_of_atoms": 0.625, "formation_energy_eV_per_atom": -0.187, "structure_is_from": "Alexandria"}, {"formula": "Ge", "share_of_atoms": 0.25}, {"formula": "Au", "share_of_atoms": 0.125}], "energy_above_that_mixture_meV_per_atom": 147}, "notes_on_the_results": {"notes": ["No lower state came from starting with parallel or opposed spins."]}, "run_times": {"relaxation_and_ground_state": ["The learned potential PET-MAD, first guess at the structure, which DFT may not use (4 atoms): 11 s on 4 vCPUs (Intel Xeon).", "r²SCAN single point, 7 runs: from 7 s (4 atoms, 512 k-points, light settings) to 25 s (8 atoms, 256 k-points, spin-polarised, light settings) on 4 vCPUs (Intel Xeon), summing to 95 s.", "r²SCAN single point, 2 runs (8 atoms, spin-polarised, light settings): 5 s (256 k-points) and 6 s (250 k-points) on 16 vCPUs (AMD EPYC).", "r²SCAN relaxation (4 atoms, 500 k-points, 7 steps): 17 s on 4 vCPUs (Intel Xeon).", "r²SCAN relaxation (4 atoms, 2,916 k-points, 7 steps): 9 s on 16 vCPUs (AMD EPYC).", "r²SCAN single point with band energies (4 atoms, 784 k-points, bands at 300 k-points): 32 s on 4 vCPUs (Intel Xeon).", "r²SCAN single point with density of states (4 atoms, 2,048 k-points): 26 s on 4 vCPUs (Intel Xeon).", "r²SCAN+SOC single point with density of states (4 atoms, 2,048 k-points): 11 s on 16 vCPUs (AMD EPYC).", "Together these used 20 vCPU-minutes."]}}